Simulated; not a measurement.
{"formula": "SrFe(PO4)2", "space_group": "P-1", "property": "refractive index and optical absorption", "method": {"name": "r²SCAN+U by independent particles, moved to HSE06's gap, without excitons, local fields, phonons or spin–orbit coupling", "program": "dft", "known_error": "We have no test on magnets, and in our tests on 54 other crystals with direct gaps over 1.2 eV, it missed the refractive index measured below the gap by 3% on average."}, "notes": ["HSE06 can hold up moments and open a false gap in a compound that is really a metal, as many with one d electron or a mixed valence are.", "The onsets share the error of HSE06's gap. In our tests on 44 magnetic insulators of 3d metals, HSE06 missed the measured gap, mostly an edge of absorption, by 0.7 eV on average, and was usually too wide.", "The remaining notes are on the crystal's structure and ground state.", "In our tests on oxides, the gap in r²SCAN with a U missed measured ones by 0.5 eV on average, and was about as often too wide as too narrow.", "r²SCAN+U can choose the wrong magnetic order, or give one to a crystal that really has none."], "caution": "Some of these results are doubtful; see the notes after them.", "values": {"refractive_index_at_long_wavelengths": 1.98, "electronic_permittivity": 3.91, "refractive_index_at_589_nm": 1.69, "refractive_index_at_589_nm_by_polarisation": {"at 57° from c": 1.24, "at 34° from b": 1.65, "at 10° from a": 2.07}, "birefringence_at_long_wavelengths": 0.465, "birefringence_at_589_nm": 0.829, "abbe_number": null, "onset_of_direct_absorption_at_1_per_μm_eV": 1.35, "onset_above_band_gap_eV": 0.01, "onset_of_direct_absorption_at_10_per_μm_eV": 1.36, "direct_absorption_at_589_nm_per_μm": 3.1, "efficiency_of_an_ideal_solar_cell_0.5_μm_thick_by_direct_absorption_percent": 32.1}, "structure": {"cell": {"a": 5.347, "b": 7.047, "c": 9.115, "alpha": 109.28, "beta": 99.78, "gamma": 97.86}, "sites": [["Sr", "2i", 0.2425, 0.1932, 0.4335], ["Fe", "2i", 0.1608, 0.8387, 0.0499], ["P", "2i", 0.1079, 0.5696, 0.2631], ["P", "2i", 0.3502, 0.0345, 0.8026], ["O", "2i", 0.0684, 0.4003, 0.1021], ["O", "2i", 0.1014, 0.4715, 0.6468], ["O", "2i", 0.1158, 0.9659, 0.8711], ["O", "2i", 0.1222, 0.7799, 0.2475], ["O", "2i", 0.2468, 0.0052, 0.6289], ["O", "2i", 0.3429, 0.559, 0.3811], ["O", "2i", 0.4395, 0.0963, 0.1876], ["O", "2i", 0.4974, 0.7506, 0.0832]], "relaxed_in": "r²SCAN+U (U = 2.5 eV on Fe)", "starting_structure": "a calculated one from the Alexandria database"}, "ground_state": {"method": "r²SCAN+U", "program": "dft", "energy_above_hull_meV_per_atom": 136, "magnetic_order": "antiferromagnetic"}, "notes_on_the_results": {"notes": ["Every transition is moved up by 1.08 eV, which makes the least direct gap 1.35 eV, as in HSE06. That is also its band gap, to within 0.02 eV.", "The transition across r²SCAN+U's least direct gap is forbidden or nearly so: its Kane energy 2|p|²/m is under 0.01 eV. No transition at that point up to 3.0 eV higher has a mean Kane energy of 1 eV. But absorption is strong just above that gap, so the transition across the least direct gap doesn't describe the edge.", "Some polarisation reaches 1 per μm at 1.35 eV, and at 1.57 eV all of them do, a spread of 0.22 eV. The first polarisation lies at 59° from c and the last at 31° from a, 86° apart.", "Up to 8 eV, the mean ε₂, smoothed by 0.1 eV, has 5 peaks, of which the lowest in energy and the most prominent are 4.2 at 1.5 eV, 1.3 at 3.1 eV, 1.5 at 4.9 eV and 1.6 at 5.4 eV.", "Light of 589 nm lies above the direct gap, so the index there is the real part of a complex one, which we haven't tested and which can change fast with the wavelength. The mean index rises by 0.2118 from 656 to 486 nm, for an Abbe number of 3.2, which doesn't count, since the crystal absorbs at or near those wavelengths.", "Sunlight (AM1.5G) offers 35.0 mA/cm² above the band gap of 1.34 eV, of which a film 500 nm thick on a mirror, with no reflection at its front, absorbs 33.4. With only the radiative loss of a perfect absorber with that gap, a film's efficiency would be 32.1%. That is as uncertain as the absorption near the edge.", "The shift exceeds the gap that it corrects, so the strength of the absorption near the edge is uncertain. Where that absorption is strong, the index is uncertain too, even at long wavelengths. In a magnet one shift for all transitions is crude, and those within an ion's own shell, which colour many such crystals, are missing."]}, "run_times": {"this_property": ["HSE06 single point with band energies (48 atoms, 18 k-points, bands at 6 k-points, spin-polarised): 1.7 min on 32 vCPUs (AMD EPYC).", "r²SCAN+U single point with independent-particle optics (48 atoms, 90 k-points, 345 bands, k·p interpolation between the k-points, spin-polarised): 8.1 min on 16 vCPUs (AMD EPYC).", "r²SCAN+U single point with independent-particle optics (48 atoms, 90 k-points, 1 k-point for the optics, 95 empty bands, spin-polarised): 3.8 min on 16 vCPUs (AMD EPYC).", "Together these used 4.1 vCPU-hours."]}}